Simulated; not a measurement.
{"formula": "C12H16Br2MnN8", "space_group": "C2/c", "property": "Bader charges", "method": {"name": "r²SCAN+rVV10, with Bader's analysis of the density", "program": "our DFT code", "known_error": "In our tests on over 100 crystals, our DFT code's and VASP's mean charges of an element differed by 0.01 e in the median, and by about 0.3 e at most, in perchlorates, where our DFT code's match a calculation with all the electrons."}, "notes": ["Sites are numbered by element in the order of the structure's list, and are given only where an element's atoms differ by 0.05 e or more.", "A Bader charge is not an oxidation state: in a salt it's usually smaller, and in an alloy it also counts how the atoms share the space.", "Our own script averages the atoms' charges, and gives any maximum of the density on a bond between two like atoms of a non-metal or metalloid to those atoms.", "The remaining notes are on the crystal's structure and ground state.", "Without a U, the gap in r²SCAN+rVV10 of a compound with moments on an open d shell can be several times too narrow.", "r²SCAN+rVV10 can choose the wrong magnetic order, or give one to a crystal that really has none."], "caution": "The crystal's structure or ground state is in some doubt; see the notes after the results.", "values": {"mean_charges_e": {"Mn": 1.46, "C": 0.29, "N": -0.84, "H": 0.2, "Br": -0.74}, "charges_of_unlike_sites_e": {"C1": 0.48, "C2": -0.01, "C3": 0.43, "C4": -0.03, "C5": 0.39, "C6": 0.47, "N1": -0.81, "N2": -0.86, "N3": -0.81, "N4": -0.87, "H1": 0.08, "H2": 0.1, "H3": 0.1, "H4": 0.5, "H5": 0.48, "H6": 0.12, "H7": 0.13, "H8": 0.11}, "mean_basin_volumes_Å3": {"Mn": 11.0, "C": 11.1, "N": 13.1, "H": 5.3, "Br": 38.7}}, "structure": {"cell": {"a": 14.191, "b": 9.292, "c": 14.403, "beta": 119.65}, "sites": [["Mn", "4a", 0, 0, 0], ["C", "8f", 0.0463, 0.323, 0.4392], ["C", "8f", 0.0981, 0.3911, 0.3901], ["C", "8f", 0.1463, 0.2808, 0.364], ["C", "8f", 0.178, 0.445, 0.7082], ["C", "8f", 0.2289, 0.46, 0.1733], ["C", "8f", 0.2462, 0.081, 0.1845], ["N", "8f", 0.0613, 0.1807, 0.4433], ["N", "8f", 0.1222, 0.1581, 0.397], ["N", "8f", 0.1549, 0.0074, 0.1552], ["N", "8f", 0.1718, 0.0654, 0.7428], ["H", "8f", -0.0017, 0.3676, 0.4713], ["H", "8f", 0.0989, 0.5045, 0.3746], ["H", "8f", 0.0976, 0.4005, 0.6632], ["H", "8f", 0.1108, 0.1272, 0.7392], ["H", "8f", 0.1425, 0.0551, 0.3914], ["H", "8f", 0.1948, 0.2801, 0.3254], ["H", "8f", 0.2029, 0.4087, 0.097], ["H", "8f", 0.2471, 0.3527, 0.8735], ["Br", "8f", 0.081, 0.1902, 0.9128]], "relaxed_in": "r²SCAN+rVV10", "starting_structure": "a measured one from the Crystallography Open Database"}, "ground_state": {"method": "r²SCAN+rVV10", "program": "our DFT code", "energy_above_hull_meV_per_atom": 218, "magnetic_order": "ferromagnetic", "kind_of_order_is_decided_in_this_method": false}, "notes_on_the_results": {"notes": ["The remaining notes are on the crystal's structure and ground state.", "Its volume ends 6% smaller than in the measured structure from which it began. The calculation leaves out thermal and zero-point expansion.", "The magnetic order is undecided, since the lowest states are too close to rank with confidence. The spins lie 7.2 Å or more apart and hardly couple, so they would be paramagnetic at all but the lowest temperatures.", "The gap depends on the order: in r²SCAN+rVV10 and on the same k-points, another state, with opposed spins and no net moment, has a gap that is 0.08 eV wider."]}, "run_times": {"this_property": ["Our DFT code, r²SCAN+rVV10 single point with Bader charges (78 atoms, 63 k-points, spin-polarised): 2.7 min on 16 vCPUs (Intel Xeon)."]}}